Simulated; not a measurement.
{"formula": "C32H32N2O2", "space_group": "P-1", "property": "orbital make-up of the electronic states", "method": {"name": "r²SCAN+rVV10, with Löwdin's projections of the states", "program": "our DFT code", "known_error": "In our tests on 61 crystals, our DFT code and VASP agreed within 0.05 eV on a centre and 1 point on a share nine times in ten, but another choice of orbitals often changes a share by 10 to 60% of itself, and typically moves a centre by 0.1 eV, or by 0.3 for an early metal's d and 0.7 for a metal's p."}, "notes": ["Our DFT code projects the states on free atoms' orbitals, made orthogonal by Löwdin's method, and our own script averages over energy, so counts and shares are approximate.", "A shell's centre is the mean energy of the middle 80% of its filled states, over all its element's atoms, and its marks are the means around their 10% and 90% points. Its count includes its share of the bonds, so a formally empty shell has one too.", "Energies are from the valence-band top, and states are counted down to −12 eV. A shell may have gaps between its marks, so its centre is a mean and needn't be a level. Weight in a distant band can pull a mark far out, and the centre too.", "The shares of the highest filled and the lowest empty state are means over any states that are degenerate with them. Those within 0.3 eV can differ, since a flatter band nearby can outweigh that state.", "The rest of the states lies in shells that aren't named, such as most elements' outer s, or in no orbital, as between the atoms."], "caution": "Some of these results are doubtful; see the notes after them.", "structure": {"cell": {"a": 7.47, "b": 8.405, "c": 10.488, "alpha": 96.59, "beta": 110.34, "gamma": 82.59}, "sites": [["C", "2i", 0.035, 0.1319, 0.4414], ["C", "2i", 0.0637, 0.2685, 0.3768], ["C", "2i", 0.0302, 0.7356, 0.7664], ["C", "2i", 0.0725, 0.9914, 0.6389], ["C", "2i", 0.1078, 0.1194, 0.5824], ["C", "2i", 0.1634, 0.5653, 0.2616], ["C", "2i", 0.1678, 0.3934, 0.4457], ["C", "2i", 0.2188, 0.6993, 0.2254], ["C", "2i", 0.2137, 0.532, 0.3988], ["C", "2i", 0.3051, 0.1837, 0.0039], ["C", "2i", 0.3142, 0.9806, 0.1606], ["C", "2i", 0.3252, 0.807, 0.327], ["C", "2i", 0.3246, 0.6413, 0.4984], ["C", "2i", 0.3671, 0.3426, 0.9859], ["C", "2i", 0.3807, 0.1397, 0.1518], ["C", "2i", 0.3797, 0.776, 0.4644], ["H", "2i", 0.0804, 0.4854, 0.1805], ["H", "2i", 0.1793, 0.719, 0.1186], ["H", "2i", 0.1483, 0.1882, 0.9665], ["H", "2i", 0.1572, 0.9862, 0.12], ["H", "2i", 0.1292, 0.9873, 0.7487], ["H", "2i", 0.1913, 0.2104, 0.6505], ["H", "2i", 0.2301, 0.3871, 0.5554], ["H", "2i", 0.3129, 0.3707, 0.879], ["H", "2i", 0.3549, 0.0865, 0.9414], ["H", "2i", 0.3696, 0.8843, 0.1009], ["H", "2i", 0.3131, 0.4422, 0.0434], ["H", "2i", 0.3292, 0.2335, 0.2158], ["H", "2i", 0.3677, 0.6177, 0.6052], ["H", "2i", 0.4623, 0.8603, 0.5417], ["H", "2i", 0.5232, 0.3402, 1.0218], ["H", "2i", 0.5378, 0.1327, 0.1913], ["O", "2i", 0.3794, 0.943, 0.3006], ["N", "2i", 0.1104, 0.7453, 0.8832]], "relaxed_in": "r²SCAN+rVV10", "starting_structure": "a measured one from the Crystallography Open Database"}, "values": {"filled_shells": {"C 2p": {"electrons_per_atom": 2.8, "centre_eV": -5.43, "lower_mark_eV": -9.6, "upper_mark_eV": -2.2}, "H 1s": {"electrons_per_atom": 0.7, "centre_eV": -5.91, "lower_mark_eV": -10.3, "upper_mark_eV": -3.3}, "O 2p": {"electrons_per_atom": 4.2, "centre_eV": -5.32, "lower_mark_eV": -9.1, "upper_mark_eV": -1.9}, "N 2p": {"electrons_per_atom": 3.5, "centre_eV": -4.3, "lower_mark_eV": -5.7, "upper_mark_eV": -2.9}}, "shares_within_0.3_eV_of_the_valence_band_top_percent": {"C 2p": 85, "O 2p": 8, "N 2p": 5, "H 1s": 1, "the rest": 1}, "shares_within_0.3_eV_of_the_conduction_band_bottom_percent": {"C 2p": 87, "N 2p": 7, "O 2p": 3, "the rest": 2}, "shares_of_the_highest_filled_state_percent": {"C 2p": 86, "O 2p": 7, "N 2p": 5, "H 1s": 1, "the rest": 1}, "shares_of_the_lowest_empty_state_percent": {"C 2p": 88, "N 2p": 7, "O 2p": 3, "H 1s": 1, "the rest": 2}}, "ground_state": {"method": "r²SCAN+rVV10", "program": "our DFT code", "energy_above_hull_meV_per_atom": 183, "magnetic_order": "none"}, "notes_on_the_results": {"notes": ["What a shell has below the lowest energy that is counted, as in the 2s bands of N, O and F, is left out, so its count can be short. That limit may run through a band here, so the marks and centres of H 1s may depend on it.", "The remaining notes are on the crystal's structure and ground state.", "The crystal's relaxation moved far from the starting structure.", "Its volume ends 7% smaller than in the measured structure from which it began. The calculation leaves out thermal and zero-point expansion.", "In our tests on crystals of molecules, so narrow a gap in r²SCAN+rVV10 was typically 25 to 40% narrower than HSE06's, which may itself be too narrow."]}, "run_times": {"this_property": ["Our DFT code, r²SCAN+rVV10 single point with density of states (68 atoms, 36 k-points, 336-point k-mesh for the density of states): 2.2 min on 16 vCPUs (AMD EPYC)."]}}